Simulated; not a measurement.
{"formula": "HfTiSi2O8", "space_group": "I-4m2", "property": "spin–orbit splittings at the band edges", "method": {"name": "r²SCAN with spin–orbit coupling", "program": "dft", "known_error": "In our tests on 11 semiconductors with no atom heavier than tellurium, r²SCAN's split-off energies were typically 5% under the measured ones (in Carrier and Wei, arXiv:cond-mat/0403409), while its gaps are usually too narrow, and its spin splittings have had only one test against measurement (Sakano et al., arXiv:1205.3005)."}, "notes": ["The bands, and so the gap, were made self-consistent with spin–orbit coupling, with no atom moved.", "Coordinates of k are in the reciprocal axes of the conventional cell.", "The remaining notes are on the crystal's structure and ground state.", "The gap in r²SCAN is typically 20 to 30% too narrow, by our tests."], "values": {"r²SCAN_gap_without_the_coupling_eV": 2.96, "r²SCAN_gap_with_the_coupling_eV": 2.96, "valence_top_at": "Γ", "conduction_bottom_at": "zone-boundary point k = (0.5, 0.5, 0)", "valence_spin_splitting_meV": 0, "valence_spin_splitting_coefficient_α_eV_Å": "under 0.05", "conduction_spin_splitting_meV": 0, "conduction_spin_splitting_coefficient_α_eV_Å": "under 0.05"}, "structure": {"cell": {"a": 6.449, "c": 5.921}, "sites": [["Hf", "2a", 0, 0, 0], ["Ti", "2c", 0, 0.5, 0.25], ["Si", "2b", 0, 0, 0.5], ["Si", "2d", 0, 0.5, 0.75], ["O", "8i", 0.1911, 0, 0.6799], ["O", "8i", 0.3166, 0, 0.0649]], "relaxed_in": "r²SCAN", "starting_structure": "a calculated one from the Alexandria database"}, "ground_state": {"method": "r²SCAN", "program": "dft", "energy_above_hull_meV_per_atom": 79, "magnetic_order": "none"}, "notes_on_the_results": {"notes": ["Without the coupling, neither edge is a threefold level that lies clear of the other bands, so no split-off energy is given.", "Spins at the valence edge: the band's two branches lie within 1 meV of each other. Near Γ they have no splitting that is linear in k, or one with a coefficient under 0.05 eV Å.", "Spins at the conduction edge: the band's two branches lie within 1 meV of each other. Near the zone-boundary point k = (0.5, 0.5, 0) they have no splitting that is linear in k, or one with a coefficient under 0.05 eV Å. The fit gives about 0.015, which is too small to be resolved here."]}, "run_times": {"this_property": ["r²SCAN+SOC single point with band energies (12 atoms, 72 k-points, with a search for the band edges over many further k-points): 19 s on 16 vCPUs (AMD EPYC)."]}}